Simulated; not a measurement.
{"material": "P-62m TaN(11-20) on P4/mbm V₃B₂(100)", "family": "joints between two conductors", "design": {"substrate": "V3B2", "film": "TaN", "fit": 1}, "method": "One abrupt interface between two stoichiometric slabs in vacuum, at 0 K, with the film strained to the substrate. Indices are on the axes of each space group's standard setting. Each crystal was relaxed beforehand in r²SCAN+rVV10 in VASP. The learned potential PET-MAD ranked its faces and endings, and with D3 chose the arrangement, and but for magnetic metals and some other magnets set the film's thinning and inner displacements and each slab's far face, which DFT holds as they are. r²SCAN+rVV10 in our DFT code (PAW, 480 eV, dipole correction) relaxed up to 6 Å on each side of the interface, and the same atoms of each slab alone, for up to three pairs of endings. The values are those of the pair with the highest work of separation less the cost of its two cuts, which is the potential's less what the bare slabs gain in DFT. That pair's bare film is then compared, by its shape, with a table, made once beforehand, of the substrates that this library's calculations relaxed for the same cut of its face. Here the most like of them lies clearly above the lowest in a cell that tiles this one, of those with no more paired anions. So the film is also started from that lowest slab, strained to fit, and relaxed and run in the same way as the search's. It ends 0.55 J/m² lower, so the work of separation, the film's bare levels and the contact potential are that film's.", "check_against_measurements": {"summary": "The works were compared with published values for 30 pairs. The 6 pairs of solid elements, whose values rest on estimated surface energies, were 0.27 J/m² off (root mean square), but the 24 of a metal on a carbide, nitride or boride, mostly measured as liquid drops and then raised by 28% (the median by which the solid metals' calculated surface energies exceed their liquids' measured surface tensions), were 1.3 J/m² too high on average, and their differences hardly beat predicting none (1.15 against 1.26 J/m²). The work functions of 41 faces, nearly all of elements, were 0.31 eV off, and 0.11 eV too low on average. Works between other compounds, and the distance, are unchecked. About a fifth of the library was added after this comparison: most of its magnets, ordered alloys and semimetals, every crystal of over 24 atoms, and those with Pr, Nd or a noble gas.", "properties": {"work of separation": {"bar": "missed, with an error in a change of 1.18 J/m², against a bar of 0.45 and 1.44 for predicting no change", "least_change_taken_as_resolved": "1.45 J/m²"}, "contact potential": {"bar": "missed, with an error in a change of 0.41 eV, against a bar of 0.30 and 0.82 for predicting no change", "least_change_taken_as_resolved": "0.45 eV"}}}, "warnings": ["Nothing tests how far the two crystals would react in time, or whether this interface could be grown. Other faces, endings or oxygen contents can give very different values."], "caution": "Some of these results are doubtful; see the notes after them.", "substrate": {"formula": "V3B2", "space_group": "P4/mbm", "lattice_lengths_A": [5.698, 5.698, 3.003], "face": "(100)", "cells_in_the_ending": 1, "outer_planes_before_relaxing": "V, B at 0.4 Å, V at 1.0 Å, B at 1.6 Å", "on_the_relaxed_bare_face": "each element's outermost atom lies at a depth of 0.0 Å for V and 0.4 Å for B", "bare_work_function_eV": 4.2}, "film": {"formula": "TaN", "space_group": "P-62m", "lattice_lengths_A": [5.193, 5.193, 2.905], "face": "(11-20)", "cells_in_the_ending": 1, "outer_planes_before_relaxing": "N₂, N at 0.5 Å, Ta₃ at 1.0 Å, N₂ at 2.6 Å", "on_the_relaxed_bare_face": "each element's outermost atom lies at a depth of 0.0 Å for N and 0.6 Å for Ta", "note": "The lattice lengths are the unstrained crystal's, and the bare levels the strained film's.", "bare_work_function_eV": 5.04}, "fit": "2 cells of TaN(11-20) on 3 of V₃B₂(100), with [0001] along [010], in 51.3 Å² and 120 atoms; the film is strained by +0.1% and −1.9% in the plane and +0.5% along its normal", "values": {"work_of_separation_J_per_m2": null, "shortest_distance_across_A": 1.68, "contact_potential_eV": 0.84}, "standard_errors": {}, "definitions": {"work_of_separation_J_per_m2": "The energy to part the interface into two relaxed slabs, with the film still strained.", "shortest_distance_across_A": "The shortest distance between an atom of the substrate and one of the film.", "contact_potential_eV": "The film's work function less the substrate's, on the bare faces that join."}, "search": ["V₃B₂ ends, before relaxing and in one cell of its face, in V, B at 0.4 Å, V at 1.0 Å, B at 1.6 Å", "TaN ends, before relaxing and in one cell of its face, in N₂, N at 0.5 Å, Ta₃ at 1.0 Å, N₂ at 2.6 Å"], "other_endings": ["with V₃B₂ ending in V, B at 0.6 Å, V at 1.0 Å, V at 1.8 Å, the search's own cells rank 0.35 J/m² behind in the same DFT, and that pair was taken no further", "with V₃B₂ ending in B, V at 0.4 Å, V at 1.2 Å, B at 1.6 Å, the search's own cells rank 0.53 J/m² behind in the same DFT, and that pair was taken no further"], "bonding": "shortest distance across 1.68 Å (N–B, the film's atom first); contacts within 1.17 times their covalent radii and 0.7 Å of both atoms' shortest: N–B 3.9 per nm² at 1.68–1.69 Å, N–V 19.5 per nm² at 1.90–2.49 Å, Ta–B 1.9 per nm² at 2.56 Å, Ta–V 1.9 per nm² at 2.97 Å", "structure": {"cell_A": [[0.0, 5.698, 0.0], [-9.008, 0.0, 0.0], [0.0, 0.0, 36.0]], "symbols": "V B V B V V B V B V V B V B V V B V B V V B V B V V B V B V V B V B V V B V B V V B V B V V B V B V V B V B V V B V B V Ta Ta Ta N N N Ta Ta Ta N N N Ta Ta Ta N N N Ta Ta Ta N N N Ta Ta Ta N N N Ta Ta Ta N N N Ta Ta Ta N N N Ta Ta Ta N N N Ta Ta Ta N N N Ta Ta Ta N N N", "substrate_atoms": 60, "positions_from_the_learned_potential_A": [[-4.5, 0.89, 6.51], [-6.01, 5.13, 6.88], [-6.0, 2.88, 7.26], [-6.0, 0.7, 8.06], [-4.5, 4.69, 8.42], [-4.5, 1.86, 9.21], [-6.0, 3.48, 9.57], [-6.0, 0.01, 10.25], [-6.0, 2.22, 10.85], [-4.5, 3.86, 11.24], [-4.5, 1.01, 12.05], [-6.01, 5.07, 12.43], [-6.0, 2.86, 13.0], [-6.0, 0.63, 13.68], [-4.49, 4.72, 14.06], [-4.52, 1.83, 14.79], [-6.0, 3.54, 15.1], [-6.0, 0.15, 15.96], [-6.01, 2.3, 16.26], [-4.6, 3.87, 16.69], [-1.5, 0.89, 6.51], [-3.0, 5.13, 6.88], [-3.0, 2.88, 7.26], [-3.0, 0.7, 8.06], [-1.5, 4.69, 8.42], [-1.5, 1.86, 9.21], [-3.0, 3.48, 9.57], [-3.0, 0.01, 10.25], [-3.0, 2.22, 10.85], [-1.5, 3.86, 11.24], [-1.5, 1.02, 12.07], [-2.99, 5.06, 12.45], [-2.99, 2.85, 13.07], [-2.98, 0.62, 13.74], [-1.5, 4.68, 14.1], [-1.5, 1.81, 14.94], [-3.03, 3.5, 15.27], [-2.98, 0.01, 16.14], [-3.24, 2.21, 16.54], [-1.51, 3.73, 16.74], [-7.51, 0.89, 6.51], [-0.0, 5.13, 6.88], [-9.01, 2.88, 7.26], [-9.01, 0.7, 8.06], [-7.51, 4.69, 8.42], [-7.51, 1.86, 9.21], [-9.01, 3.48, 9.57], [-9.01, 0.01, 10.25], [-9.01, 2.22, 10.85], [-7.51, 3.86, 11.24], [-7.52, 1.01, 12.05], [-0.01, 5.06, 12.45], [-0.01, 2.85, 13.07], [-0.02, 0.62, 13.74], [-7.52, 4.72, 14.06], [-7.49, 1.83, 14.79], [-8.98, 3.5, 15.27], [-0.03, 0.01, 16.14], [-8.77, 2.21, 16.54], [-7.41, 3.87, 16.69], [-5.99, 2.58, 29.49], [-8.96, 4.01, 29.17], [-3.02, 4.01, 29.15], [-1.48, 2.58, 29.2], [-7.59, 2.58, 28.29], [-4.4, 2.58, 28.28], [-1.5, 2.58, 26.84], [-4.51, 4.01, 26.67], [-7.5, 4.01, 26.68], [-6.01, 2.58, 26.11], [-3.21, 2.58, 25.73], [-8.8, 2.58, 25.73], [-6.01, 2.58, 24.11], [-0.0, 4.01, 24.1], [-3.01, 4.01, 24.1], [-1.5, 2.58, 23.54], [-7.76, 2.57, 23.08], [-4.25, 2.6, 23.08], [-1.5, 2.59, 21.51], [-4.53, 4.01, 21.49], [-7.49, 4.0, 21.49], [-6.01, 2.57, 20.86], [-3.27, 2.58, 20.53], [-8.75, 2.57, 20.52], [-6.01, 2.53, 18.75], [-0.0, 4.02, 18.99], [-3.01, 4.03, 18.99], [-1.51, 2.66, 18.45], [-7.96, 2.55, 17.93], [-4.06, 2.55, 17.93], [-5.99, 5.43, 29.49], [-8.96, 1.16, 29.17], [-3.02, 1.16, 29.15], [-1.48, 5.43, 29.2], [-7.59, 5.43, 28.29], [-4.4, 5.43, 28.28], [-1.5, 5.43, 26.84], [-4.51, 1.16, 26.67], [-7.5, 1.16, 26.68], [-6.01, 5.43, 26.11], [-3.21, 5.43, 25.73], [-8.8, 5.43, 25.73], [-6.01, 5.43, 24.11], [-0.0, 1.16, 24.1], [-3.01, 1.16, 24.1], [-1.5, 5.43, 23.54], [-7.76, 5.42, 23.08], [-4.25, 5.45, 23.08], [-1.5, 5.44, 21.5], [-4.52, 1.16, 21.48], [-7.49, 1.15, 21.48], [-6.01, 5.42, 20.88], [-3.27, 5.46, 20.5], [-8.75, 5.45, 20.5], [-6.01, 5.39, 18.82], [-0.02, 1.14, 18.87], [-2.99, 1.15, 18.87], [-1.51, 5.43, 18.0], [-7.8, 5.47, 17.8], [-4.22, 5.47, 17.8]], "relaxed_positions_A": [[-4.5, 0.89, 6.51], [-6.01, 5.13, 6.88], [-6.0, 2.88, 7.26], [-6.0, 0.7, 8.06], [-4.5, 4.69, 8.42], [-4.5, 1.86, 9.21], [-6.0, 3.48, 9.57], [-6.0, 0.01, 10.25], [-6.0, 2.22, 10.85], [-4.5, 3.86, 11.24], [-4.49, 1.01, 12.05], [-6.0, 5.07, 12.43], [-6.0, 2.85, 13.01], [-6.0, 0.62, 13.69], [-4.5, 4.71, 14.07], [-4.52, 1.83, 14.82], [-6.01, 3.53, 15.12], [-6.0, 0.12, 15.96], [-6.01, 2.27, 16.3], [-4.62, 3.88, 16.72], [-1.5, 0.89, 6.51], [-3.0, 5.13, 6.88], [-3.0, 2.88, 7.26], [-3.0, 0.7, 8.06], [-1.5, 4.69, 8.42], [-1.5, 1.86, 9.21], [-3.0, 3.48, 9.57], [-3.0, 0.01, 10.25], [-3.0, 2.22, 10.85], [-1.5, 3.86, 11.24], [-1.5, 1.02, 12.09], [-2.99, 5.06, 12.46], [-2.99, 2.85, 13.08], [-2.99, 0.62, 13.76], [-1.5, 4.68, 14.11], [-1.5, 1.81, 14.96], [-3.04, 3.49, 15.29], [-2.99, -0.0, 16.14], [-3.27, 2.18, 16.57], [-1.5, 3.75, 16.75], [-7.51, 0.89, 6.51], [0.0, 5.13, 6.88], [-9.01, 2.88, 7.26], [-9.01, 0.7, 8.06], [-7.51, 4.69, 8.42], [-7.51, 1.86, 9.21], [-9.01, 3.48, 9.57], [-9.01, 0.01, 10.25], [-9.01, 2.22, 10.85], [-7.51, 3.86, 11.24], [-7.52, 1.01, 12.05], [-0.01, 5.06, 12.46], [-0.01, 2.85, 13.08], [-0.01, 0.62, 13.76], [-7.51, 4.71, 14.07], [-7.49, 1.83, 14.82], [-8.97, 3.49, 15.29], [-0.01, -0.0, 16.14], [-8.74, 2.18, 16.57], [-7.39, 3.88, 16.72], [-5.99, 2.6, 29.56], [-8.96, 4.03, 29.24], [-3.02, 4.03, 29.22], [-1.48, 2.61, 29.27], [-7.59, 2.6, 28.36], [-4.4, 2.6, 28.34], [-1.5, 2.6, 26.91], [-4.51, 4.03, 26.74], [-7.5, 4.03, 26.74], [-6.01, 2.6, 26.18], [-3.21, 2.6, 25.79], [-8.8, 2.6, 25.8], [-6.01, 2.61, 24.18], [0.0, 4.03, 24.17], [-3.01, 4.03, 24.17], [-1.5, 2.6, 23.61], [-7.76, 2.59, 23.15], [-4.25, 2.62, 23.15], [-1.5, 2.61, 21.57], [-4.52, 4.03, 21.56], [-7.49, 4.02, 21.56], [-6.01, 2.6, 20.96], [-3.27, 2.6, 20.58], [-8.74, 2.6, 20.58], [-6.01, 2.53, 18.85], [0.0, 4.05, 19.04], [-3.0, 4.05, 19.04], [-1.5, 2.67, 18.49], [-7.94, 2.58, 17.99], [-4.08, 2.59, 17.99], [-5.99, 5.45, 29.56], [-8.96, 1.18, 29.24], [-3.02, 1.18, 29.22], [-1.48, 5.45, 29.27], [-7.59, 5.45, 28.36], [-4.4, 5.45, 28.34], [-1.5, 5.45, 26.91], [-4.51, 1.18, 26.74], [-7.5, 1.18, 26.74], [-6.01, 5.45, 26.18], [-3.21, 5.45, 25.79], [-8.8, 5.45, 25.8], [-6.01, 5.45, 24.18], [0.0, 1.18, 24.17], [-3.01, 1.18, 24.17], [-1.5, 5.45, 23.61], [-7.76, 5.44, 23.15], [-4.25, 5.47, 23.15], [-1.5, 5.46, 21.57], [-4.52, 1.19, 21.56], [-7.5, 1.18, 21.56], [-6.01, 5.45, 20.97], [-3.27, 5.48, 20.56], [-8.74, 5.47, 20.56], [-6.01, 5.42, 18.9], [-0.01, 1.16, 18.93], [-3.0, 1.16, 18.93], [-1.5, 5.43, 18.12], [-7.77, 5.47, 17.87], [-4.24, 5.48, 17.87]], "largest_force_eV_per_A": 0.045}, "notes_on_the_results": {"warnings": ["Alone, the slab of TaN has rearranged, moving an atom of Ta by 1.4 Å. Its bare levels are that slab's, and the work is measured against it.", "The joined cell is the search's own, and wasn't started again from the lower bare film, so it may not be the lowest. A lower one would have a higher work, and could have another line-up and dipole.", "The comparison with measurements had each search's own bare slabs and joined cell, so it doesn't test a work that is found this way."], "why_null": "Values of work_of_separation_J_per_m2 that aren't known to be sound are left out."}, "run_times": ["structure search with the learned potential PET-MAD and D3 (120 atoms): 208 s on 16 vCPUs (AMD EPYC).", "r²SCAN+rVV10 relaxation of a slab in our DFT code, 7 runs (60 to 120 atoms): 38 to 544 s each on 16 vCPUs (AMD EPYC, Intel Xeon).", "r²SCAN+rVV10 single point of a slab in our DFT code, 7 runs (60 to 120 atoms): 20 to 332 s each on 16 vCPUs (AMD EPYC, Intel Xeon).", "r²SCAN+rVV10 relaxation of the film that starts from the table's slab in our DFT code (60 atoms): 142 s on 16 vCPUs (Intel Xeon).", "r²SCAN+rVV10 single point of the film that starts from the table's slab in our DFT code (60 atoms): 97 s on 16 vCPUs (Intel Xeon)."]}